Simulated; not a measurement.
{"formula": "MgCoSn3", "space_group": "C2/m", "property": "optical response and colour of a metal", "method": {"name": "r²SCAN", "program": "dft", "known_error": "In our tests on 21 metals, its reflectance near 633 nm missed the measured one by 4 percentage points in the median, but by 19 to 28 in copper, TiN and AuAl₂, and in an earlier test by 38 in VN."}, "notes": ["The spectrum is that of independent particles, without local fields or spin–orbit coupling. The free electrons' damping isn't calculated, but taken as 0.1 eV. The transitions between bands are smeared by 0.1 eV, and their lifetimes, which would smooth peaks and dips, are left out.", "A reflectance is a flat surface's at normal incidence, and the colour is that of its mirror reflection in daylight. They and ε are means over polarisations. The film is free-standing and has that mean ε, and the sunlight is AM1.5G. The sphere is far smaller than the wavelength, and a value for a range is a mean over photon energy.", "The lowest plasmon is taken as the first energy at which ε₁ rises through zero with an ε₂ under 2, or under 5 if that zero is sharp. The strongest peak of energy loss can lie far higher. Over 8 eV ε₁ often grazes zero, so the plasmon can be many eV wide, and another zero could have counted. Its energy hasn't been tested against measurement.", "The remaining notes are on the crystal's structure and ground state.", "r²SCAN puts the magnetic metals Cr, Fe and Co too low in energy beside many of their compounds, so one that has been made can seem unstable, most of all where that element is among its competing phases. r²SCAN puts grey tin, the reference for Sn, about 0.1 eV per atom too far below white tin, the metal (against the real difference in Mehl et al., arXiv:2010.07168). So a metal's formation energy can be about 0.1 eV too high for each Sn atom, as our fit to measured intermetallics also finds, with a wide scatter. That changes its energy above the hull only where elemental Sn is a competing phase."], "structure": {"cell": {"a": 9.769, "b": 8.355, "c": 6.635, "beta": 126.62}, "sites": [["Mg", "4i", 0.056, 0, 0.252], ["Co", "4i", 0.2673, 0, 0.1215], ["Sn", "4i", 0.4162, 0, 0.6387], ["Sn", "8j", 0.2071, 0.2006, 0.7564]], "relaxed_in": "r²SCAN", "starting_structure": "a calculated one from the Alexandria database"}, "values": {"unscreened_plasma_energy_of_free_electrons_eV": 3.05, "least_unscreened_plasma_energy_over_polarisations_eV": 2.67, "polarisation_of_plasmon_and_onset": "in the direction in which the crystal conducts best", "lowest_plasmon_eV": 13.94, "interband_onset_eV": null, "reflectance_percent": {"450 nm": 63, "550 nm": 60, "633 nm": 59, "650 nm": 59}, "permittivity_at_633_nm": {"ε1": 6.2, "ε2": 31}, "interband_ε2": {"0.5 eV": 67, "0.75 eV": 48, "1 eV": 41, "1.25 eV": 33, "1.5 eV": 31, "2 eV": 31, "3 eV": 24, "5 eV": 5.9}, "colour_CIELAB": {"L*": 82, "a*": 0, "b*": -2, "C*": 2}, "sunlight_absorbed_by_an_opaque_piece_percent": 39, "daylight_through_a_10_nm_film_percent": 13, "width_of_hyperbolic_range_eV": 0.0, "absorption_of_a_small_sphere_in_water_um2_per_um3": {"400 to 700 nm": 9.1, "700 to 1350 nm": 3.7}, "mean_interband_ε2_from_800_to_2500_nm": 42}, "ground_state": {"method": "r²SCAN", "program": "dft", "energy_above_hull_meV_per_atom": 162, "magnetic_order": "none"}, "notes_on_the_results": {"notes": ["The free electrons' plasma energy is 3.05 eV (3.4 along b, 3.1 at 20° from c and 2.7 at 57° from a). The plasmon is given for light polarised in the direction in which the crystal conducts best. That polarisation's ε₁ first rises through zero at 0.78 eV, but with an ε₂ of 49 that is too damped to count as a plasmon. The lowest zero that is sharp, or has little loss, is the plasmon at 13.94 eV.", "For light polarised in the direction in which the crystal conducts best, the ε₂ of the transitions between bands is already over 1 at 0.3 eV, the lowest energy that is looked at, so no onset is given. A clear window, in which it stays under 1 just above the plasmon, is looked for only where the plasmon lies under 5 eV.", "At 633 nm, by axis, ε is −2.8 + 25i at 22° from a, 6.3 + 32i along b and 15 + 37i at 14° from c.", "The absorption of a small sphere of it in water has no strong, clear peak between 0.5 and 5 eV, but rises to 65 μm² per μm³ by 5 eV. The sphere's plasmon needs ε₁ near −3.5 and a small ε₂.", "From 0.94 eV to 2.61 eV, ε₁ is negative for one polarisation and positive for another, and that is the widest of several such stretches. But to count as hyperbolic it has to be larger in size than ε₂ in both, and no such range is 0.05 eV wide. Within that stretch it comes nearest at 1.76 eV, where ε is −5.9 + 29i at 16° from a and 18 + 32i at 21° from c."]}, "run_times": {"this_property": ["r²SCAN single point with independent-particle optics (10 atoms, 294 k-points, 142 bands, k·p interpolation between the k-points): 73 s on 16 vCPUs (AMD EPYC)."]}}